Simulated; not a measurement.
{"formula": "TlFe(CO3)2", "space_group": "R-3", "property": "magnetic ground state among collinear orders", "method": {"name": "r²SCAN+U (U = 2.5 eV on Fe)", "program": "dft", "known_error": "On oxides and halides with a U in our tests, it told rightly whether a magnet has a net moment or is an antiferromagnet in 158 of 184, missed measured ordered moments by 0.3 μB on average, and gave an order to 10 of 11 that really have none. Its competing phases and elements may have used any of our builds. Put on one zero, their energies agreed within 0.13 meV per atom in nine of ten, but about one magnetic run in fifty ended in another state."}, "notes": ["The moments are spins alone, and a site's is that within a sphere whose radius is about 0.4 of its atom's shortest bond.", "The values with spin–orbit coupling rest on a further run, with no atom moved and the spins started along c. All the others leave it out.", "In our tests on oxides, the gap in r²SCAN with a U missed measured ones by 0.5 eV on average, and was about as often too wide as too narrow."], "caution": "Some of these results are doubtful; see the notes after them.", "values": {"magnetic_order": "antiferromagnetic", "kind_of_order_is_decided_in_this_method": true, "net_moment_μB_per_formula_unit": 0.0, "site_moments_μB": {"Fe": [4.05, -4.05], "O": [0.05, -0.05]}, "with_spin_orbit": {"sizes_of_spin_moments_μB": {"Fe": 4.05}}, "without_it_on_the_same_k_points": {"sizes_of_spin_moments_μB": {"Fe": 4.05}}, "list_of_orders": [{"order": "the ground state's order (spins opposed in 2/3 of the Fe–Fe pairs at 4.85 Å and 1/3 at 6.96 Å)", "energy_meV_per_magnetic_atom": -15.7}, {"order": "spins opposed in 2/3 of the Fe–Fe pairs at 4.85 Å and 2/3 at 6.96 Å", "energy_meV_per_magnetic_atom": -15.6}, {"order": "spins opposed in none of the Fe–Fe pairs at 4.85 Å and all at 6.96 Å", "energy_meV_per_magnetic_atom": -0.5}, {"order": "parallel spins", "energy_meV_per_magnetic_atom": 0}]}, "structure": {"cell": {"a": 4.849, "c": 19.102}, "sites": [["Tl", "3a", 0, 0, 0], ["Fe", "3b", 0, 0, 0.5], ["C", "6c", 0, 0, 0.2256], ["O", "18f", 0.0453, 0.4341, 0.8941]], "relaxed_in": "r²SCAN+U (U = 2.5 eV on Fe)", "starting_structure": "a guess, made by putting other elements into another crystal's structure, and relaxing or resizing it with learned potentials"}, "ground_state": {"method": "r²SCAN+U", "program": "dft", "energy_above_hull_meV_per_atom": 0}, "notes_on_the_results": {"notes": ["By their coarse meshes of k-points, the list's energies can be several meV off.", "Spins are opposed in 2/3 of the Fe–Fe pairs at 4.85 Å and in 1/3 at 6.96 Å. The spins form alternating (101) layers, 4.1 Å apart.", "This is the lowest state found from five collinear starts. The list's distances and energies, per Fe, are from rougher runs with fewer k-points, on the structure relaxed from parallel spins. With the two compared states relaxed and with the full k-points, this state lies 16.0 meV per Fe below parallel spins. The list leaves out the state without moments, which lies at +2877.", "By our own fit to the orders' energies, the Fe–Fe pairs at 4.85 Å favour opposed spins, yet this order has 1/3 of them parallel. So a non-collinear order, which this search leaves out, may be lower."]}}